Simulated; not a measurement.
{"what": "The least recoil energy that knocks SiF off a surface, as in sputtering and in the ion step of plasma atomic layer etching", "surface": "Si(110), with one H on each top Si atom, then modified (H replaced by F: 6 in the cell, or 4.8 per nm²)", "kick": "It's given to the group SiF, led by its Si, along the outward normal. All its atoms get the same velocity, whereas a real collision usually hits one. Of a recoil of the Si alone, only 60% would be the motion of the group as a whole, so its threshold could be quite different.", "series": "Other records change the material, its ending, the modifier, its coverage, the kicked atoms or the angle.", "method": "Born–Oppenheimer molecular dynamics in plane-wave PAW DFT, with r²SCAN in VASP, a cutoff of 400 eV and no dipole correction. It has a shifted 2×2 mesh, Gaussian smearing of 0.08 eV, whose free energy it follows, and the PAW files F, H and Si.", "search": "The kicked atoms are given one common velocity, and the rest start still, at 0 K. Velocity Verlet moves them on VASP's forces, with no thermostat and a time step that keeps each move under about 0.1 Å. As bonds stretch, the electrons are solved again from spin-polarised starts, and a lower state is taken. A trial near the threshold then goes back to about where that state became the lower. The energy that it still gains is added to the outward motion of the kicked atoms and their ligands. A trial ends once the leading atom has turned back, or has come clear, with whatever it carries, by 2.5 Å more than the covalent radii's sum and at least 4 Å, or by 0.8 Å less once it's over the whole slab and pulled by under 0.2 eV/Å. One that does neither in 1.6 ps or 700 steps, or that nears the slab's next image, counts as not leaving. One that is clear counts as leaving if it has energy to spare. That is its kinetic energy along the normal, less the binding that remains and the numerical drift of the total energy, of which a hot molecule, or one with atoms that weren't kicked, is charged only its rise's share. The binding comes from the slab and the fragment calculated apart, each neutral and as it stands. Kicks are tried until one that takes it off and one that doesn't lie within 6%. That assumes that a stronger kick never does less, which can fail where the atom runs into others or can take them with it. Where that seemed likely, a weaker kick was tried too.", "limits": "This is one site and one direction, and counts only the first flight. What leaves is taken to be neutral, and the electrons stay in their lowest state that was found. Their total spin is free to change, which a real flight may be too quick for, and would then cost more. There are no vibrations, which would spread the threshold, and no spin–orbit coupling, which would lower it for a heavy open-shell atom. It isn't the ion energy at which sputtering begins, since an ion passes on only part of its energy, and that has to be turned outwards.", "check_against_measurements": "Three thresholds in r²SCAN were checked against electron-beam damage. A threshold's largest part is the energy to free an atom, which was checked by 24 elements' cohesive energies, without zero-point or spin–orbit terms. In r²SCAN those are a mean of 0.36 eV (6%) off, and the differences between elements 0.51 eV (25%), of which 94% have the right sign. The three thresholds meet the marks that were set beforehand, but those differences miss theirs, of 20%, so a comparison between elemental solids is rough. Si's own cohesive energy is 4.67 eV, 0.2% over its sublimation enthalpy at 298 K (CODATA, 1989). Its bonds to other elements weren't checked.", "slab": "F₆H₁₈Si₆₀, over 125 Å². The slab was cut from the bulk crystal, with 5 atomic layers and an H-capped back. The lowest layer and its H are held. The modified layer is the lowest, in r²SCAN+rVV10 in our DFT code, of those that learned potentials proposed after 9,682 trial structures. A plasma leaves a layer that is less ordered, and often thicker. Its lattice is r²SCAN+rVV10's, from our DFT code. Its free atoms were relaxed in r²SCAN in VASP, to a largest force of 0.02 eV/Å.", "threshold_in_r²SCAN": {"eV": 9.25, "between_eV": [9.007, 9.502], "found": "as the middle of those two kicks, to within 2.7%", "the_Si_leaves_just_above_it_as": "SiF", "ratio_to_the_frozen_removal_energy": 1.41, "note": "After a kick of 9.007 eV, SiF turns back, with any bonds to the slab stretched far or broken. It then still has 0.7 eV of sideways motion, and wasn't followed further, so it might bounce off, and a kick under this threshold remove it in the end."}, "the_kicked_atoms": {"about": "In r²SCAN, before the kick. Bonds are judged by distance, up to 1.25 times the covalent radii's sum, but none is counted between a compound's cations, and only one for an H on a non-metal. Bader's charges scatter by about 0.1 e between like atoms, and divide a bond between the host's own atoms unreliably.", "kicked_mass_Da": 47.1, "depth_of_the_Si_under_the_highest_atom_Å": 1.29, "bonds_to_the_rest_Å": {"Si–Si": [2.34, 2.35, 2.35]}, "bonds_within_the_group_Å": {"Si–F": [1.62]}, "Bader_charges_e": {"the_kicked_Si": 0.88, "the_whole_group": 0.02, "mean_of_the_atoms_that_hold_it": {"Si": 0.37}}, "the_slab's_gap_on_these_k_points_eV": 2.05}, "frozen_removal_energy": {"about": "The energy to take the kicked atoms far away with every atom frozen, theirs and the slab's, as single points on the r²SCAN structure. The slab and the free atoms are each neutral, and each the lowest that a few starting spins led to. The other methods start from r²SCAN's electronic states, and only rVV10 has long-range dispersion. Nothing relaxes, so it's more than a desorption energy.", "eV": {"r²SCAN": 6.57, "r²SCAN+rVV10": 6.76, "PBEsol": 6.51, "RPBE": 5.76, "HSE06": 6.61}, "the_methods": "agree that it costs energy", "spread_eV": 1.0, "spread_%_of_r²SCAN's": 15.2, "moments_in_r²SCAN_μB": {"free SiF": 1, "the slab that is left": 1.0}}, "trials_in_r²SCAN": [{"kick_eV": 9.007, "outcome": "the Si turned back, while still moving fast sideways", "after_fs": 190, "steps_calculated": 133, "highest_rise_of_the_group's_centre_Å": 3.43, "gained_by_changes_of_spin_state_eV": 0.03, "drift_of_the_total_energy_%_of_the_kick": 1.1}, {"kick_eV": 9.502, "outcome": "SiF leaves", "after_fs": 133, "steps_calculated": 99, "highest_rise_of_the_group's_centre_Å": 3.97, "kinetic_energy_along_the_normal_eV": 0.43, "binding_that_remains_eV": 0.15, "spare_eV": 0.24, "gained_by_changes_of_spin_state_eV": 0.06, "drift_of_the_total_energy_%_of_the_kick": 1.2}], "the_slowest_flight_that_left": {"about": "In r²SCAN, after the kick of 9.502 eV. The rise, the kinetic energy and the pull are along the normal, for the centre of mass of the kicked atoms with any ligands that hung on them, less any that have broken away. Their moment is that within the PAW spheres, which hold only part of it.", "columns": ["fs", "rise_Å", "kinetic_energy_eV", "the_cell's_potential_energy_eV", "pull_back_eV_per_Å", "moment_μB"], "rows": [[8.55, 0.52, 8.55, 0.91, 3.12, 0.0], [17.49, 1.02, 6.71, 2.47, 4.02, 0.0], [27.99, 1.53, 4.65, 4.22, 4.04, 0.0], [41.49, 2.05, 2.88, 5.66, 2.67, 0.15], [56.49, 2.52, 1.91, 6.37, 1.81, 0.07], [75.99, 3.01, 1.24, 6.92, 1.14, 0.08], [101.49, 3.51, 0.71, 7.24, 0.93, 0.14]], "hardest_pull_eV_per_Å": 4.15, "at_a_rise_of_Å": 1.32, "as_SiF_comes_clear": {"angle_from_the_normal_deg": 45, "kinetic_energy_of_its_sideways_motion_eV": 0.43, "kinetic_energy_of_its_rotation_and_vibration_eV": 0.49, "kinetic_energy_of_the_slab_eV": 0.83, "largest_move_of_an_atom_of_the_slab_Å": 0.49}}, "tests_of_the_method": {"The frozen removal energy in r²SCAN on a Γ-centred 3×3 mesh": {"eV": 6.56, "difference_eV": -0.01, "difference_%": -0.1}}, "structure": {"about": "In Å, with atoms counted from 0.", "cell": [[11.531, 0.0, 0.0], [0.0, 10.872, 0.0], [0.0, 0.0, 24.2]], "symbols": ["Si", "Si", "Si", "Si", "Si", "Si", "Si", "Si", "Si", "Si", "Si", "Si", "H", "H", "H", "H", "H", "H", "H", "H", "H", "H", "H", "H", "Si", "Si", "Si", "Si", "Si", "Si", "Si", "Si", "Si", "Si", "Si", "Si", "Si", "Si", "Si", "Si", "Si", "Si", "Si", "Si", "Si", "Si", "Si", "Si", "H", "F", "F", "H", "Si", "Si", "Si", "Si", "Si", "Si", "Si", "Si", "Si", "Si", "Si", "Si", "Si", "Si", "Si", "Si", "Si", "Si", "Si", "Si", "Si", "Si", "Si", "Si", "H", "H", "F", "H", "H", "F", "F", "F"], "positions": [[9.609, 4.077, 3.214], [9.609, 9.513, 3.214], [1.922, 4.077, 3.214], [1.922, 9.513, 3.214], [5.766, 4.077, 3.214], [5.766, 9.513, 3.214], [7.687, 0.0, 3.214], [7.687, 5.436, 3.214], [0.0, 0.0, 3.214], [0.0, 5.436, 3.214], [3.844, 0.0, 3.214], [3.844, 5.436, 3.214], [9.609, 3.203, 2.0], [9.609, 8.639, 2.0], [1.922, 3.203, 2.0], [1.922, 8.639, 2.0], [5.766, 3.203, 2.0], [5.766, 8.639, 2.0], [7.687, 0.874, 2.0], [7.687, 6.31, 2.0], [0.0, 0.874, 2.0], [0.0, 6.31, 2.0], [3.844, 0.874, 2.0], [3.844, 6.31, 2.0], [0.0, 6.792, 5.128], [3.844, 6.793, 5.127], [7.688, 6.793, 5.127], [9.61, 2.715, 5.128], [1.922, 2.715, 5.128], [5.766, 2.716, 5.128], [1.922, 9.509, 7.05], [5.766, 9.51, 7.049], [9.61, 9.508, 7.05], [0.0, 5.432, 7.044], [3.843, 5.43, 7.041], [7.689, 5.43, 7.042], [3.844, 1.356, 8.959], [7.689, 1.356, 8.96], [0.002, 1.359, 8.963], [1.926, 8.16, 8.978], [5.766, 8.153, 8.969], [9.609, 8.16, 8.977], [5.767, 4.067, 10.899], [9.606, 4.082, 10.91], [1.927, 4.082, 10.911], [3.855, 10.855, 10.865], [7.678, 10.857, 10.867], [0.001, 10.856, 10.868], [9.61, 3.197, 12.108], [3.893, 11.853, 12.147], [0.002, 11.852, 12.152], [1.923, 8.632, 12.108], [0.0, 12.228, 5.128], [3.844, 12.229, 5.127], [7.688, 12.229, 5.127], [9.61, 8.151, 5.128], [1.922, 8.151, 5.128], [5.766, 8.152, 5.128], [1.922, 14.945, 7.05], [5.766, 14.946, 7.049], [9.61, 14.944, 7.05], [0.0, 10.867, 7.044], [3.843, 10.865, 7.041], [7.689, 10.865, 7.042], [3.844, 6.791, 8.959], [7.689, 6.792, 8.96], [0.002, 6.795, 8.963], [1.926, 13.596, 8.978], [5.766, 13.589, 8.969], [9.609, 13.595, 8.977], [5.767, 9.503, 10.899], [9.606, 9.518, 10.91], [1.927, 9.517, 10.911], [3.855, 16.291, 10.865], [7.678, 16.293, 10.867], [0.001, 16.292, 10.868], [5.767, 8.633, 12.107], [9.61, 8.633, 12.108], [0.002, 17.288, 12.152], [1.923, 14.068, 12.108], [5.767, 3.197, 12.107], [7.639, 11.851, 12.151], [3.893, 17.288, 12.147], [7.639, 17.287, 12.151]], "held_atoms": [0, 1, 2, 3, 4, 5, 6, 7, 8, 9, 10, 11, 12, 13, 14, 15, 16, 17, 18, 19, 20, 21, 22, 23], "kicked_atoms": [45, 49], "direction_of_the_kick": [0, 0, 1], "moves_of_over_0.2_Å_by_the_end_of_the_trial_at_9.502_eV": {"Si 30": [0.0, 0.0, 0.23], "Si 31": [0.0, -0.01, 0.24], "Si 39": [0.02, 0.1, 0.23], "Si 40": [-0.04, 0.17, 0.3], "Si 45": [0.04, -0.19, 4.25], "Si 46": [-0.05, 0.11, 0.19], "Si 47": [0.0, 0.12, 0.19], "F 49": [0.06, -2.7, 3.57], "F 50": [-0.23, 0.18, 0.11], "H 51": [0.18, 0.16, 0.3], "Si 70": [-0.09, 0.08, 0.48], "Si 72": [0.07, 0.15, 0.28], "H 76": [-0.07, -0.03, 0.39], "F 81": [0.27, 0.21, 0.07], "F 83": [0.01, -0.15, 0.17]}}, "run_times": ["r²SCAN relaxation in VASP (84 atoms): 673 s on 32 vCPUs (AMD EPYC).", "single point in VASP (r²SCAN), 5 runs (82 to 84 atoms): 54 to 740 s each on 32 vCPUs (AMD EPYC, Intel Xeon).", "single points of a free atom or molecule in VASP, in several spin states (r²SCAN), 2 runs (2 atoms): 42 to 62 s each on 16 vCPUs (AMD EPYC).", "a leg of a r²SCAN trajectory in VASP, 5 runs (84 atoms): 1,522 to 4,632 s each on 32 vCPUs (AMD EPYC, Intel Xeon).", "single points in VASP (r²SCAN, r²SCAN+rVV10, PBEsol, RPBE), 2 runs (82 to 84 atoms): 150 to 513 s each on 32 vCPUs (AMD EPYC).", "single points of a free atom or molecule in VASP, in several spin states (r²SCAN, r²SCAN+rVV10, PBEsol, RPBE) (2 atoms): 52 s on 16 vCPUs (AMD EPYC).", "r²SCAN single point in VASP, with Bader's charges by critic2 (84 atoms): 107 s on 32 vCPUs (Intel Xeon).", "single points in VASP (r²SCAN, HSE06), 2 runs (82 to 84 atoms): 1,272 to 2,749 s each on 32 vCPUs (AMD EPYC).", "single points of a free atom or molecule in VASP, in several spin states (r²SCAN, HSE06) (2 atoms): 86 s on 16 vCPUs (AMD EPYC)."]}